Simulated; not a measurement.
{"formula": "Ta3N5", "space_group": "Cmcm", "property": "relaxed structure and ground state", "method": {"name": "revPBE+D3", "program": "dft", "in_general": "The crystal is relaxed with density functional theory in a plane-wave PAW code, using revPBE+D3, with spin. That is revPBE, a GGA functional, with the D3(BJ) correction for dispersion forces. DFT starts from a learned potential's guess (PET-MAD or PET-OMat) where that lies near the starting structure, and from the starting structure too where the guess goes far. A few collinear magnetic orders are tried wherever a moment survives, and the relaxation keeps the starting symmetry unless such an order lowers it. All this is at 0 K, for perfectly ordered crystals, without zero-point energy, spin–orbit coupling or a Hubbard U."}, "structure": {"cell": {"a": 3.883, "b": 10.232, "c": 10.258}, "sites": [["Ta", "4c", 0, 0.1984, 0.25], ["Ta", "8f", 0, 0.1334, 0.5596], ["N", "4c", 0, 0.7636, 0.25], ["N", "8f", 0, 0.0469, 0.1202], ["N", "8f", 0, 0.3098, 0.0732]], "relaxed_in": "revPBE+D3", "starting_structure": "a measured one from the Crystallography Open Database", "before_relaxation": {"space_group": "Cmcm", "cell": {"a": 3.886, "b": 10.212, "c": 10.262}, "sites": [["Ta", "4c", 0, 0.1971, 0.25], ["Ta", "8f", 0, 0.1346, 0.5591], ["N", "4c", 0, 0.7632, 0.25], ["N", "8f", 0, 0.047, 0.1195], ["N", "8f", 0, 0.3086, 0.0738]]}}, "values": {"volume_Å3_per_atom": 12.74, "density_g_per_cm3": 9.99, "formation_energy_eV_per_atom": -0.993, "band_gap_eV": 1.27, "least_direct_gap_eV": 1.52, "magnetic_order": "none"}, "measured": ["Measured at 16 K: a = 3.886 Å, b = 10.212 Å and c = 10.262 Å (Acta Crystallographica C 47, 2291, 1991; COD 1005006). The relaxed volume is 0.1% larger. In the measured cell, the relaxed fractional coordinates put every atom within 0.02 Å of its measured place."], "notes_on_the_results": {"notes": ["Relaxed Ta₃N₅: space group Cmcm, 16 atoms in the primitive cell, 12.74 Å³ per atom, 9.99 g/cm³", "Neighbours: Ta1 has 6 N (2 at 2.04, 2 at 2.05 and 2 at 2.14 Å) and 6 Ta (2 at 3.24 and 4 at 3.25 Å). Ta2 has 6 N at 1.95 to 2.26 Å and 6 Ta at 2.99 to 3.31 Å. N1 has 4 Ta (2 at 2.05 and 2 at 2.22 Å). N2 has 3 Ta (1 at 1.95, 1 at 2.04 and 1 at 2.05 Å). N3 has 4 Ta (2 at 2.03, 1 at 2.14 and 1 at 2.26 Å).", "Formation energy: −0.993 eV per atom, from bcc Ta (space group Im-3m) and N₂ molecules.", "Magnetism: no moments survive from a start with parallel spins.", "Band gap (revPBE+D3): 1.27 eV, indirect, from a point near k = (0.28, 0, 0) to the zone-boundary point k = (0, 1, 0). The least direct gap is 1.52 eV, at a point near k = (0, 0.5, 0). Here k is in the reciprocal axes of the conventional cell."]}, "run_times": {"this_calculation": ["revPBE+D3 single point, 2 runs (16 atoms): 9 s (48 k-points, spin-polarised) and 11 s (180 k-points) on 4 vCPUs.", "revPBE+D3 relaxation (16 atoms, 48 k-points, 6 steps): 10 s on 4 vCPUs (Intel Xeon).", "revPBE+D3 single point with band energies, 3 runs (16 atoms, 48 k-points): from 6 s (bands at 24 k-points) to 13 s (bands at 83 k-points) on 4 vCPUs, summing to 25 s.", "s-dftd3, D3 dispersion energies at several volumes (16 atoms): 1 s on 4 vCPUs (AMD EPYC).", "Together these used 3.7 vCPU-minutes."]}}